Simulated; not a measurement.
{"formula": "SrAl2O4", "space_group": "P2_1", "property": "the gap and the moments in a hybrid functional", "method": {"name": "a hybrid functional, starting from the crystal as relaxed in r²SCAN", "program": "dft", "settings": {"hybrid": "r2SCANh"}, "run_in": "r²SCANh", "as_run": ["The DFT code calculated the crystal as relaxed in r²SCAN, with no atom moved, in r²SCANh, which has 10% exact exchange at every range, with the rest of exchange and correlation from r²SCAN."], "in_general": "Bands and any moments are made self-consistent in the hybrid from the ground state's magnetic order, with atoms held and without spin–orbit coupling. The less a crystal screens, the more exact exchange it needs. In our tests against 125 nonmagnetic solids' measured gaps, HSE06 was mostly nearer where PBE0 gave under 5 eV, which averaged 0.5 too wide. PBE0 was nearer above. Beyond 6.5 eV both fell short. The DFT code gives the levels and the moments, and our own scripts find the band edges among them."}, "notes": ["The DFT code calculated the crystal as relaxed in r²SCAN, with no atom moved, in r²SCANh, which has 10% exact exchange at every range, with the rest of exchange and correlation from r²SCAN."], "values": {"band_gap_by_r²SCANh_in_eV": 5.76}, "structure": {"cell": {"a": 5.164, "b": 8.808, "c": 8.445, "beta": 93.5}, "sites": [["Sr", "2a", 0.199, 0, 0.0303], ["Sr", "2a", 0.2516, 0.9929, 0.4898], ["Al", "2a", 0.2, 0.323, 0.32], ["Al", "2a", 0.2222, 0.3247, 0.7082], ["Al", "2a", 0.2713, 0.6547, 0.2], ["Al", "2a", 0.2883, 0.662, 0.8099], ["O", "2a", 0.0623, 0.1985, 0.8287], ["O", "2a", 0.0979, 0.8276, 0.7941], ["O", "2a", 0.1016, 0.5093, 0.7322], ["O", "2a", 0.1181, 0.275, 0.5131], ["O", "2a", 0.3439, 0.5027, 0.3282], ["O", "2a", 0.3541, 0.6064, 0.0082], ["O", "2a", 0.4083, 0.1769, 0.2687], ["O", "2a", 0.4369, 0.8218, 0.2639]], "relaxed_in": "r²SCAN", "starting_structure": "a measured one from the Crystallography Open Database"}, "notes_on_the_results": {"notes": ["Band gap (r²SCANh): 5.76 eV, indirect, from the zone-boundary point k = (0.5, 0, 0) to Γ. The least direct gap is 5.85 eV, at Γ. r²SCAN's own gap is 4.92 eV, and its least direct gap is 5.01 eV. Here k is in the reciprocal axes of the conventional cell."]}, "run_times": {"this_calculation": ["r²SCANh single point with band energies (28 atoms, 16 k-points, bands at 4 k-points): 37 s on 16 vCPUs (Intel Xeon)."]}}